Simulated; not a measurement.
{"material": "amorphous SiO₂/largely crystalline HfO₂ with an oxide layer of 50% Sn and 50% Zr", "family": "dipole layers between amorphous silica and largely crystalline hafnia", "design": {"dopant": "Zr", "codopant": "Sn", "share": 50}, "added_cations_1e14_per_cm2": {"Sn": 3.63, "Zr": 3.63}, "method": "Learned potentials made this structure. NEP89 quenched the two films, and PET-MAD relaxed them, and then, with every mass set to 25 u, melted the middle of the stack at 5000 K, held it at 3200 K for 4.5 ps, cooled it to 1400 K in 9 ps and then to 100 K, and relaxed it. r²SCAN at 500 eV (PAW, Γ point, dipole correction) then relaxed it for up to 12 steps, towards 0.12 eV/Å. Atoms tagged 0 stayed where the potentials put them, and those tagged 2 moved as one body. The undoped stacks' and crystalline oxides' values were calculated beforehand in the DFT code, with the same PAW files. A threshold shift is the vacuum step of a blank, which is the same stack with a layer of HfO₂, less this stack's.", "check_against_measurements": "This method missed its check: for six elements, differences between mean shifts were 0.32 V off, where 0.25 was allowed and predicting no change gives 0.44. That supports a large change's direction, and not its size. The other quantities are unchecked. No measured shift was compared for Sn. No measured shift was compared for Zr.", "limits": "There is no silicon channel, gate metal or fixed charge, and the layer was put at the interface by hand. The potentials have no explicit long-range electrostatics. PET-MAD's energies favour large dipoles more than r²SCAN's do, so it probably exaggerates differences between layers. The slab's free faces can set its gap. The melt's height is fixed by an assumed volume for each oxide, which the added thickness mostly repeats.", "note": "This is one small glass. Its step scatters from glass to glass by 0.6 to 1.2 V, depending on the layer, so only the mean of many is a prediction. A state's shares are as the DFT code divides it among the atoms, and another division would give other shares.", "zero_of_the_shifts": "The blank only adds HfO₂ to HfO₂, which should shift nothing, yet its vacuum step lies 0.26 ± 0.05 V from that of the stack with no layer, for an unknown cause. So the zero of these shifts is unsure by about that much, and those from the blank were mostly more negative than the measured ones. This layer's mean shift is negative from the blank and positive from the stack with no layer, so the calculation doesn't show which way it moves a threshold.", "threshold_shift_of_all_cells_V": {"mean": -0.092, "standard_error": 0.066, "cells": 121, "mean_from_the_stack_with_no_layer": 0.193}, "r2SCAN": {"vacuum_step_hafnia_less_silica_eV": -1.024, "slab_gap_eV": 3.328, "highest_filled_state_shares": {"O": 0.96, "Si": 0.01, "Hf": 0.02, "Zr": 0.01, "Sn": 0.0}, "lowest_empty_state_shares": {"O": 0.56, "Si": 0.05, "Hf": 0.03, "Zr": 0.0, "Sn": 0.36}, "threshold_shift_V": -0.569, "largest_force_left_eV_per_angstrom": 0.105, "dopants": {"Sn": {"effective_coordination_number": 4.59, "oxygen_bond_angstrom": 2.003, "share_of_its_oxygens_on_Si": 0.26, "share_of_its_oxygens_on_Hf": 0.58}, "Zr": {"effective_coordination_number": 4.72, "oxygen_bond_angstrom": 2.041, "share_of_its_oxygens_on_Si": 0.14, "share_of_its_oxygens_on_Hf": 0.67}}, "Si_O_Si_bridges": 44, "oxygens_on_one_Si": 8, "O_O_bonds": 0}, "structure_from_the_learned_potentials": {"cell_angstrom": [10.5, 10.5, 29.0], "elements": "O O O Si O O Si O O Si Si Si O O Si Si O Si O Si O Si Si Si O O Si O Si O O O Si Si O O Si O O Si O O Si O O O O O O O O O O Si O Si Si O O Si O O O O O O O O Si O O O O O O O Hf Hf Hf Hf Hf Hf O Hf O Hf O O O O Hf O Hf O O O Hf O O Hf O O O O O O Hf Hf O O O O Hf Hf O O O O O O O O O O Hf O O O O O Hf Hf Hf Hf O Hf O Hf O O O O O Hf Zr O Sn O O O Sn O O Sn O O O O Zr O Zr O O Sn O O O Zr", "tags": "100100001000001110111101111100100010100001000010111100110001100001110101211222212111111212221122221122111111212121212111212221212211222212121221111111111111111111111111", "positions_angstrom": [[3.591, 1.427, 12.009], [1.394, 6.51, 7.315], [8.62, 4.161, 5.058], [0.386, 6.548, 10.968], [8.257, 10.079, 8.597], [5.277, 7.773, 5.529], [3.845, 8.242, 6.097], [9.301, 0.424, 6.496], [3.652, 9.18, 12.093], [4.896, 7.31, 8.808], [1.675, 0.043, 8.683], [8.517, 4.153, 8.185], [9.757, 8.275, 7.229], [2.667, 0.768, 7.646], [8.58, 10.261, 10.182], [7.169, 2.412, 10.971], [6.248, 1.697, 12.024], [6.628, 7.547, 6.383], [4.2, 6.04, 9.575], [2.848, 10.485, 11.744], [3.868, 2.223, 9.62], [6.601, 8.043, 11.23], [4.367, 3.67, 6.1], [4.333, 7.971, 12.952], [1.564, 0.117, 12.732], [9.772, 5.426, 11.389], [8.222, 5.266, 10.994], [0.379, 7.522, 12.256], [2.022, 5.938, 5.932], [6.277, 7.185, 7.95], [7.634, 9.269, 11.014], [3.202, 4.806, 5.966], [3.911, 0.792, 6.635], [8.727, 9.536, 7.147], [6.475, 2.572, 9.505], [3.847, 7.892, 7.701], [0.147, 7.332, 13.877], [3.892, 2.138, 5.677], [4.679, 3.568, 7.69], [0.535, 7.675, 8.035], [0.061, 2.708, 6.226], [7.675, 3.842, 11.58], [7.195, 4.681, 5.728], [7.486, 8.92, 6.315], [1.434, 8.998, 8.279], [0.747, 5.16, 5.215], [5.925, 8.188, 12.684], [3.81, 9.864, 5.855], [0.006, 7.199, 9.518], [8.455, 1.374, 10.716], [3.948, 7.994, 14.5], [10.118, 10.092, 10.641], [7.202, 4.192, 7.266], [10.064, 4.243, 5.877], [7.346, 6.59, 11.26], [3.409, 5.674, 10.977], [5.148, 2.332, 8.618], [7.341, 6.294, 5.667], [0.371, 0.977, 8.482], [3.085, 2.616, 10.98], [2.292, 10.499, 10.201], [2.702, 7.331, 5.343], [9.688, 4.899, 7.328], [8.979, 2.593, 8.302], [5.714, 4.137, 5.25], [1.833, 5.886, 10.737], [1.433, 2.544, 10.968], [8.179, 5.049, 9.419], [9.943, 1.676, 7.35], [3.911, 6.575, 12.218], [5.21, 1.019, 7.631], [9.107, 7.542, 14.373], [9.96, 0.871, 23.942], [3.265, 7.272, 19.81], [9.938, 1.671, 20.004], [1.211, 3.264, 21.927], [2.964, 4.681, 22.408], [1.211, 2.018, 23.514], [8.217, 7.263, 23.518], [9.804, 5.657, 18.229], [6.463, 4.682, 22.407], [8.237, 2.784, 19.88], [1.402, 2.497, 15.113], [8.07, 8.461, 19.772], [2.778, 4.456, 20.193], [1.364, 8.502, 16.5], [5.172, 0.196, 14.787], [8.222, 8.512, 21.935], [6.372, 2.038, 19.783], [1.213, 5.792, 22.127], [9.964, 9.927, 22.42], [1.214, 8.513, 21.934], [1.132, 3.056, 19.754], [1.288, 9.558, 18.317], [9.967, 8.559, 23.897], [2.962, 8.561, 23.89], [8.212, 2.016, 23.512], [2.961, 3.314, 23.883], [6.16, 7.426, 19.064], [6.664, 5.554, 18.523], [9.962, 3.312, 23.888], [4.712, 0.543, 22.124], [9.966, 9.419, 20.186], [1.154, 1.626, 18.153], [6.48, 9.642, 20.34], [2.993, 9.816, 20.226], [2.71, 5.766, 18.457], [0.918, 0.61, 14.748], [4.714, 5.796, 22.119], [2.936, 4.846, 16.421], [6.46, 3.312, 23.878], [10.019, 4.302, 20.237], [2.96, 9.929, 22.417], [4.762, 8.677, 19.736], [2.967, 6.118, 23.936], [6.457, 4.544, 20.292], [8.214, 0.539, 22.128], [10.337, 7.246, 16.931], [4.443, 9.694, 17.986], [0.79, 5.895, 14.39], [2.962, 0.873, 23.939], [6.397, 4.2, 16.782], [1.21, 0.541, 22.13], [4.71, 3.269, 21.924], [6.462, 9.93, 22.416], [4.643, 4.851, 18.411], [6.464, 6.119, 23.935], [0.871, 6.626, 19.232], [8.218, 3.264, 21.926], [8.215, 5.792, 22.124], [9.971, 0.323, 18.324], [2.907, 0.626, 18.376], [4.711, 2.019, 23.508], [4.715, 7.265, 23.514], [9.963, 6.117, 23.94], [9.964, 4.679, 22.412], [10.368, 10.366, 16.27], [1.214, 7.264, 23.519], [4.182, 2.185, 17.757], [6.465, 8.561, 23.888], [2.806, 7.381, 17.163], [4.713, 8.518, 21.932], [6.46, 0.872, 23.937], [1.435, 8.354, 19.927], [4.712, 3.105, 19.776], [6.42, 8.452, 16.076], [4.508, 3.67, 16.469], [5.452, 8.19, 10.07], [8.267, 4.162, 18.416], [8.566, 9.243, 17.986], [4.59, 9.237, 15.947], [4.599, 3.164, 14.6], [7.459, 2.234, 14.951], [8.108, 3.134, 16.536], [9.689, 4.303, 16.279], [8.547, 6.573, 19.535], [7.974, 6.301, 17.093], [0.976, 8.6, 14.531], [8.302, 8.001, 16.192], [2.991, 1.909, 19.968], [5.829, 1.774, 13.977], [9.948, 1.283, 13.522], [3.601, 4.104, 11.367], [0.118, 1.206, 11.703], [1.085, 4.419, 18.036], [2.647, 10.213, 16.093], [8.536, 1.694, 17.854], [1.094, 4.352, 15.663]]}, "structure_after_r2SCAN": {"cell_angstrom": [10.5, 10.5, 29.0], "elements": "O O O Si O O Si O O Si Si Si O O Si Si O Si O Si O Si Si Si O O Si O Si O O O Si Si O O Si O O Si O O Si O O O O O O O O O O Si O Si Si O O Si O O O O O O O O Si O O O O O O O Hf Hf Hf Hf Hf Hf O Hf O Hf O O O O Hf O Hf O O O Hf O O Hf O O O O O O Hf Hf O O O O Hf Hf O O O O O O O O O O Hf O O O O O Hf Hf Hf Hf O Hf O Hf O O O O O Hf Zr O Sn O O O Sn O O Sn O O O O Zr O Zr O O Sn O O O Zr", "tags": "100100001000001110111101111100100010100001000010111100110001100001110101211222212111111212221122221122111111212121212111212221212211222212121221111111111111111111111111", "positions_angstrom": [[3.531, 1.492, 12.02], [1.394, 6.51, 7.315], [8.62, 4.161, 5.058], [0.307, 6.564, 10.94], [8.257, 10.079, 8.597], [5.277, 7.773, 5.529], [3.845, 8.242, 6.097], [9.301, 0.424, 6.496], [3.582, 9.216, 12.031], [4.896, 7.31, 8.808], [1.675, 0.043, 8.683], [8.517, 4.153, 8.185], [9.757, 8.275, 7.229], [2.667, 0.768, 7.646], [8.564, 10.214, 10.181], [7.141, 2.375, 10.944], [6.156, 1.654, 11.922], [6.628, 7.547, 6.383], [4.153, 6.056, 9.554], [2.783, 10.538, 11.754], [3.881, 2.214, 9.626], [6.575, 8.014, 11.254], [4.367, 3.67, 6.1], [4.249, 8.01, 12.907], [1.482, 0.222, 12.697], [9.737, 5.402, 11.374], [8.181, 5.234, 10.998], [0.159, 7.644, 12.121], [2.022, 5.938, 5.932], [6.277, 7.185, 7.95], [7.649, 9.199, 11.015], [3.202, 4.806, 5.966], [3.911, 0.792, 6.635], [8.727, 9.536, 7.147], [6.487, 2.59, 9.466], [3.847, 7.892, 7.701], [-0.165, 7.51, 13.729], [3.892, 2.138, 5.677], [4.679, 3.568, 7.69], [0.535, 7.675, 8.035], [0.061, 2.708, 6.226], [7.652, 3.797, 11.564], [7.195, 4.681, 5.728], [7.486, 8.92, 6.315], [1.434, 8.998, 8.279], [0.747, 5.16, 5.215], [5.852, 8.216, 12.682], [3.81, 9.864, 5.855], [-0.043, 7.163, 9.469], [8.412, 1.33, 10.678], [3.749, 8.038, 14.418], [10.113, 10.084, 10.602], [7.202, 4.192, 7.266], [10.064, 4.243, 5.877], [7.275, 6.536, 11.293], [3.359, 5.706, 10.954], [5.148, 2.332, 8.618], [7.341, 6.294, 5.667], [0.371, 0.977, 8.482], [3.048, 2.652, 10.932], [2.269, 10.548, 10.198], [2.702, 7.331, 5.343], [9.688, 4.899, 7.328], [8.979, 2.593, 8.302], [5.714, 4.137, 5.25], [1.78, 5.943, 10.778], [1.403, 2.591, 10.875], [8.158, 5.046, 9.417], [9.943, 1.676, 7.35], [3.885, 6.597, 12.184], [5.21, 1.019, 7.631], [8.786, 7.768, 14.154], [9.533, 1.095, 23.725], [2.838, 7.484, 19.615], [9.518, 1.901, 19.801], [0.784, 3.488, 21.709], [2.536, 4.905, 22.191], [0.784, 2.243, 23.297], [7.789, 7.487, 23.3], [9.377, 5.866, 18.021], [6.036, 4.906, 22.19], [7.815, 3.016, 19.667], [1.084, 2.658, 14.991], [7.641, 8.672, 19.56], [2.357, 4.682, 19.973], [0.978, 8.664, 16.356], [4.686, 0.329, 14.573], [7.795, 8.737, 21.718], [5.954, 2.265, 19.552], [0.785, 6.016, 21.91], [9.536, 10.152, 22.203], [0.787, 8.737, 21.717], [0.704, 3.265, 19.542], [0.881, 9.767, 18.128], [9.54, 8.784, 23.68], [2.535, 8.786, 23.673], [7.785, 2.24, 23.295], [2.533, 3.538, 23.666], [5.729, 7.643, 18.838], [6.248, 5.78, 18.29], [9.534, 3.536, 23.671], [4.284, 0.767, 21.906], [9.538, 9.646, 19.979], [0.741, 1.832, 17.952], [6.057, 9.854, 20.124], [2.575, 10.036, 20.02], [2.304, 5.968, 18.263], [0.652, 0.756, 14.647], [4.287, 6.02, 21.902], [2.535, 5.055, 16.233], [6.033, 3.537, 23.661], [9.592, 4.529, 20.005], [2.533, 10.154, 22.199], [4.343, 8.882, 19.542], [2.54, 6.343, 23.719], [6.047, 4.767, 20.066], [7.787, 0.764, 21.911], [9.941, 7.435, 16.717], [4.042, 9.922, 17.805], [0.435, 6.069, 14.246], [2.535, 1.097, 23.722], [5.98, 4.42, 16.542], [0.783, 0.765, 21.912], [4.282, 3.493, 21.707], [6.034, 10.154, 22.199], [4.238, 5.062, 18.192], [6.037, 6.343, 23.718], [0.461, 6.849, 18.996], [7.791, 3.488, 21.709], [7.788, 6.016, 21.907], [9.552, 0.524, 18.127], [2.496, 0.848, 18.185], [4.283, 2.243, 23.291], [4.288, 7.49, 23.297], [9.536, 6.342, 23.723], [9.536, 4.903, 22.195], [9.988, 10.525, 16.083], [0.787, 7.488, 23.301], [3.759, 2.408, 17.54], [6.038, 8.785, 23.671], [2.482, 7.607, 16.981], [4.286, 8.742, 21.715], [6.032, 1.097, 23.719], [1.024, 8.562, 19.728], [4.302, 3.333, 19.558], [6.075, 8.736, 15.908], [4.099, 3.876, 16.233], [5.446, 8.18, 10.075], [7.842, 4.37, 18.177], [8.181, 9.434, 17.786], [4.208, 9.396, 15.816], [4.2, 3.341, 14.379], [7.006, 2.334, 14.802], [7.674, 3.325, 16.319], [9.26, 4.47, 16.045], [8.111, 6.784, 19.312], [7.564, 6.529, 16.86], [0.678, 8.764, 14.383], [7.943, 8.233, 15.972], [2.577, 2.14, 19.761], [5.391, 1.89, 13.771], [9.765, 1.4, 13.306], [3.559, 4.135, 11.32], [0.071, 1.257, 11.564], [0.662, 4.62, 17.813], [2.262, 10.403, 15.925], [8.128, 1.896, 17.645], [0.693, 4.503, 15.496]]}, "run_times": ["melt and quench of 2 cells with the learned potential PET-MAD, 64 runs (168 atoms): 2,034 to 7,077 s each on 4 vCPUs (AMD EPYC, Intel Xeon).", "r²SCAN relaxation, 127 runs (168 atoms): 129 to 1,223 s each on 16 vCPUs (AMD EPYC, Intel Xeon).", "HSE06 single point, 4 runs (168 atoms): 592 to 696 s each on 16 vCPUs (AMD EPYC, Intel Xeon)."]}